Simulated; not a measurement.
{"formula": "FeCoGa2", "space_group": "I4/mmm", "property": "electron–phonon coupling and superconductivity", "method": {"name": "An attempt at harmonic phonons and their coupling to the electrons by linear response in r²SCAN, without spin–orbit coupling, and then at the isotropic Eliashberg equations, with an assumed μ* of 0.13, the conventional value (arXiv:cond-mat/9604124), which we take at the phonons' root mean square energy", "program": "dft", "known_error": "In our tests on 39 superconductors it gave 0.3 to 5.5 times the measured transition temperature, and typically 1.3 times, on 20 its λ was typically 1.5 times the value inferred from experiment, and a few metals that hardly superconduct, or don't, got transitions of up to 12 K."}, "notes": ["The remaining notes are on the crystal's structure and ground state.", "r²SCAN puts the magnetic metals Cr, Fe and Co too low in energy beside many of their compounds, so one that has been made can seem unstable, most of all where that element is among its competing phases.", "r²SCAN can give a metal moments that are too large, or that the real one lacks, and can choose the wrong order."], "caution": "Some of these results are doubtful; see the notes after them.", "structure": {"cell": {"a": 3.906, "c": 6.382}, "sites": [["Fe", "2a", 0, 0, 0], ["Co", "2b", 0, 0, 0.5], ["Ga", "4d", 0, 0.5, 0.25]], "relaxed_in": "r²SCAN", "starting_structure": "a calculated one from the Alexandria database"}, "values": {"electron_phonon_coupling_lambda": null, "superconducting_temperature_K": null}, "ground_state": {"method": "r²SCAN", "program": "dft", "energy_above_hull_meV_per_atom": 103, "magnetic_order": "antiferromagnetic"}, "notes_on_the_results": {"notes": ["No value is given. The ground state has moments, which a run in PBEsol didn't keep, and this calculation is of the crystal without them.", "The run's numbers follow all the same. They may be far off.", "The DFT code relaxed the crystal again in r²SCAN, where its volume is 5.1% smaller, its cell's proportions change by 16% and its space group becomes Fm-3m. Linear response gave its harmonic phonons and their coupling to the electrons, on a mesh that stands for a supercell 12 Å wide. The electrons' smearing of 0.4 eV, with which the phonons were calculated, can hide a weak charge-density wave. For the sums over the Fermi surface, the phonons and their coupling were interpolated onto a much denser mesh.", "Coupling: λ = 0.10, with 0.39 states per eV per atom at r²SCAN's Fermi level. The phonons that couple have a logarithmic mean of 22.6 meV and a root mean square of 24.9 meV, so λ⟨ω²⟩ = 60 meV². That product goes inversely as the mass of the atoms that move, so it weighs light atoms most, and compares the strength of scattering only between crystals of like masses. The highest phonon is 37.8 meV.", "Phonons under 24.1 meV give half of λ. By wavevector, the 45% of the zone that couples most strongly gives half. The three lowest of the 12 branches give 33%. By the atoms that move, Fe gives 0.02, Co gives 0.02 and Ga gives 0.05.", "Transition: the isotropic Eliashberg equations give none down to 0.1 K with an assumed repulsion of μ* = 0.13, or even 0.10.", "The coupling makes the electrons 1 + λ = 1.10 times as heavy, and with that their heat capacity over the temperature is γ = 4.01 mJ/(mol K²) per formula unit. The bands alone give a plasma energy of E = 5.1 eV and a Fermi speed of v = 0.54 × 10⁶ m/s, in the mean over directions. With no isotropic transition, no gap, penetration depth or coherence length is given.", "With an eighth of the points on the mesh for the Fermi surface, λ comes out within 1%. The full mesh's density of states is within 3% of the converged one. The phonons' own mesh wasn't refined. The phonons were calculated directly at none of the wavevectors that would double the primitive cell, so an instability there could be missed.", "The remaining notes are on the crystal's structure and ground state.", "The crystal's relaxation began in space group Fm-3m with 4 atoms in the primitive cell, and didn't keep that symmetry.", "Another structure of this formula, one from the Materials Project in space group P4/mmm, lies 11 meV per atom below the crystal.", "Against the structure on which the magnetic orders were first compared, the lowest one's relaxation strains the crystal by up to 10.0%."]}, "run_times": {"this_property": ["r²SCAN single point (4 atoms, 200 k-points): 6 s on 4 vCPUs (Intel Xeon).", "r²SCAN relaxation, 2 runs (4 atoms): 11 s (9×9×9 k-mesh, 4 steps) and 15 s (800 k-points, 6 steps) on 4 vCPUs (Intel Xeon).", "r²SCAN relaxation (4 atoms, 17×17×17 k-mesh, 2 steps): 4 s on 16 vCPUs (AMD EPYC).", "r²SCAN DFPT electron–phonon coupling with its ground state, Boltzmann resistivity and Eliashberg equations (4 atoms, 9×9×9 k-mesh, 3×3×3 q-mesh, 24×24×24 fine k- and q-mesh): 4.4 min on 16 vCPUs (AMD EPYC).", "Together these used 73 vCPU-minutes."]}}